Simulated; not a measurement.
{"formula": "LiAl3", "space_group": "Pm-3m", "property": "the elastic constants, and the bulk, shear and Young's moduli", "method": {"name": "small strains, starting from the crystal as relaxed in vdW-DF-cx", "program": "VASP 6.6.1", "run_in": "vdW-DF-cx", "as_run": ["VASP strained the relaxed crystal, in vdW-DF-cx."], "in_general": "The cell is strained slightly along each independent direction, its atoms are relaxed, and the elastic constants are read from the stresses, in the ground state's own method and magnetic order. The moduli are Hill's means for a dense polycrystal at 0 K. They say how a perfect crystal gives at first, and nothing of when it yields or breaks. Our DFT code, VASP or ABINIT gives the forces and stresses, and our own scripts fit the constants to them. Outside our DFT code they also relax the atoms, and they correct VASP's stress for its cutoff."}, "notes": ["VASP strained the relaxed crystal, in vdW-DF-cx."], "structure": {"cell": {"a": 4.021}, "sites": [["Li", "1a", 0, 0, 0], ["Al", "3c", 0, 0.5, 0.5]], "relaxed_in": "vdW-DF-cx", "starting_structure": "a calculated one from the Materials Project"}, "values": {"bulk_modulus_in_GPa": 65, "shear_modulus_in_GPa": 45, "Young's_modulus_in_GPa": 109}, "notes_on_the_results": {"notes": ["Elastic constants in GPa (atoms relaxed under strains of about 2%): C₁₁ = 134, C₁₂ = 30.3, C₄₄ = 40.1.", "A polycrystal, by Hill's mean: bulk modulus 65.0 GPa, shear modulus 44.6 GPa, Young's modulus 109 GPa, Poisson's ratio 0.22."]}, "run_times": {"this_calculation": ["The learned potential PET-OMat, finite-difference Hessian to precondition DFT's relaxation, 2 runs (4 atoms): 1 s each on 4 vCPUs (AMD EPYC).", "VASP, vdW-DF-cx relaxation in a fixed cell for the elastic constants, 2 runs (4 atoms, 18×18×18 k-mesh, 1 step): 40 to 60 s each on 16 vCPUs (AMD EPYC).", "Together these used 27 vCPU-minutes."]}}